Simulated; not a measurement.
{"material": "amorphous Sb₂₉Ge₁₄Te₅₇", "family": "selector and phase-change alloys", "design": {"base": "Te", "second": "Ge", "second_percent": 14, "third": "Sb", "third_percent": 29, "fourth": null, "fourth_percent": 0}, "nominal_atomic_percent": {"Ge": 14.0, "Sb": 29.0, "Te": 57.0}, "method": "One cell of this glass, which learned potentials quenched from the melt and DFT then relaxed. One cell's values scatter about the glass's. The melts were cooled under a load, which was chosen to bring six trial glasses near their measured densities. So fast a quench leaves more disorder than a real glass has, and the composition may really crystallise or unmix. VASP then calculated the cells in r²SCAN+rVV10 at one k-point, without spin. A cell counts as relaxed if no force is over 0.15 eV/Å. A learned potential proposes how the ions follow a strain or a field, and directions in which it slides are pinned. That can leave one cell's modulus a fifth too high. The moduli are Voigt's averages, an upper bound. Neighbours are counted within 0.4 Å of the sum of their covalent radii but not across four-membered rings, and their means are over the atoms. The mean bond length averages each kind of bond's median. The formation energy is from the elements' crystals and molecules, whose runs had their own cutoff and k-meshes, with no correction. The electrons' responses are plain r²SCAN's. The spectrum is of independent electrons on a finer mesh, with the empty bands raised by HSE06's shift. Tauc's line is fitted where α is 100,000 to 400,000 per cm. The index is at 1550 nm, from that spectrum alone. The index leaves out the defects' absorption, below the Tauc gap or under 0.25 eV in r²SCAN. A nearly gapless cell's index can be a fifth from the others'.", "check_against_measurements": {"summary": "Against measurements on chalcogenide films and glasses, this method's mean error, and its root-mean-square error in a change, were: density 3% low and 4% (32 cases, and 1 with no value); Young's modulus 14% low and 20% (32 cases); index 7% high and 11% (18 cases); dielectric constant κ 4% high and 24% (8 cases, and 2 with no value); Tauc gap 22% low and 29% (27 cases). Over amorphous materials of all sorts, they were 1% high and 2% for 50 bond lengths, and 1% high and 13% for 53 coordination numbers. Between like materials the Tauc gap did no better than predicting no change. There were too few cases to judge dielectric constant κ. No formation energy or thermal conductivity was compared.", "properties": {"density": {"bar": "met", "least_change_taken_as_resolved": "10%"}, "Young's modulus": {"bar": "missed, with an error in a change of 20%, against a bar of 13% and 44% for predicting no change", "least_change_taken_as_resolved": "22%"}, "refractive index": {"bar": "missed, with an error in a change of 11%, against a bar of 3.5% and 22% for predicting no change", "least_change_taken_as_resolved": "13%"}, "mean bond length": {"bar": "missed, with an error in a change of 2.7% among films, against a bar of 2% and 22% for predicting no change", "least_change_taken_as_resolved": "4%"}, "mean coordination number": {"bar": "missed, with an error in a change of 13% (15% among films), against a bar of 10% and 69% for predicting no change", "least_change_taken_as_resolved": "17%"}}, "failed": {"Tauc gap, between like materials": "an error in a change of 29%, against a bar of 9% and 24% for predicting no change"}}, "atoms_in_the_cell": {"Ge": 14, "Sb": 28, "Te": 56}, "density_g_per_cm3": 5.792, "youngs_modulus_gpa": 22.911, "mean_coordination": 2.612, "mean_bond_length_angstrom": 2.85, "formation_energy_ev_per_atom": 0.009, "refractive_index": 4.844, "tauc_gap_ev": 0.72, "bulk_modulus_gpa": 17.92, "shear_modulus_gpa": 8.901, "hse06_gap_between_levels_at_gamma_ev": 0.795, "failures": ["It gave no response to a field. The electrons didn't reach self-consistency."], "structure_from_the_learned_potential": {"cubic_cell_side_angstrom": 14.762, "positions_angstrom": {"Ge": [[2.124, 11.253, 2.897], [10.024, 2.974, 5.933], [6.809, 1.004, 6.332], [10.619, 10.458, 6.796], [13.046, 5.934, 5.584], [0.311, 10.05, 1.631], [10.345, 6.786, 5.753], [14.421, 13.72, 0.643], [3.641, 12.852, 1.604], [5.019, 3.755, 14.605], [13.784, 10.789, 8.894], [8.562, 2.439, 12.586], [3.756, 9.209, 1.346], [6.4, 9.582, 13.127]], "Sb": [[8.008, 14.298, 9.879], [7.033, 4.964, 7.304], [3.653, 1.345, 9.289], [3.377, 13.682, 5.798], [13.177, 4.923, 12.488], [13.846, 1.906, 4.389], [1.057, 6.267, 2.712], [2.12, 9.536, 5.021], [10.215, 2.328, 1.687], [11.872, 7.036, 9.404], [6.765, 9.71, 8.892], [14.527, 14.601, 8.632], [3.794, 3.667, 3.363], [12.087, 11.427, 11.973], [1.784, 0.904, 13.337], [7.056, 11.666, 4.365], [11.033, 10.346, 2.822], [11.795, 6.781, 1.437], [10.525, 13.91, 4.833], [4.123, 6.482, 11.465], [7.848, 7.627, 1.693], [3.03, 0.84, 2.315], [3.394, 6.924, 7.194], [0.321, 4.398, 8.786], [11.068, 14.598, 13.582], [5.25, 12.933, 12.654], [4.159, 10.918, 9.278], [9.793, 7.435, 12.798]], "Te": [[13.188, 8.753, 7.35], [9.214, 7.008, 8.14], [9.22, 9.026, 4.792], [6.219, 4.639, 12.486], [1.48, 8.368, 0.029], [5.595, 14.15, 4.007], [12.156, 2.343, 14.27], [9.256, 12.602, 2.539], [12.389, 4.568, 7.844], [4.516, 1.156, 14.519], [4.076, 4.912, 9.116], [6.297, 4.014, 2.067], [6.401, 1.153, 11.499], [5.303, 14.083, 8.205], [3.933, 10.38, 12.194], [8.614, 1.408, 4.207], [9.18, 9.61, 0.278], [2.774, 4.951, 0.072], [12.429, 11.62, 5.074], [0.926, 4.713, 5.133], [12.446, 0.84, 6.774], [2.401, 14.158, 10.84], [3.724, 7.654, 3.605], [10.561, 5.007, 11.273], [1.936, 12.629, 14.317], [10.296, 9.421, 10.76], [5.961, 8.003, 6.682], [14.548, 10.243, 11.339], [12.495, 7.741, 13.612], [13.002, 11.228, 0.576], [1.616, 1.481, 7.213], [8.503, 5.061, 4.82], [14.711, 6.578, 10.653], [1.636, 3.714, 12.477], [6.704, 7.699, 10.926], [5.935, 11.937, 0.496], [4.904, 3.058, 5.967], [14.175, 2.5, 10.656], [9.363, 5.396, 0.585], [5.466, 7.563, 0.003], [11.937, 3.978, 4.002], [0.785, 12.124, 7.534], [8.355, 12.44, 6.726], [8.32, 0.889, 0.1], [13.793, 14.122, 12.713], [14.121, 8.438, 3.574], [11.806, 12.524, 9.291], [2.514, 8.603, 9.277], [1.027, 13.422, 3.918], [8.29, 2.535, 8.275], [13.788, 4.843, 1.068], [4.39, 11.004, 6.085], [12.102, 0.216, 2.641], [0.62, 1.813, 1.316], [7.711, 11.948, 11.534], [10.384, 0.867, 11.059]]}}, "structure_relaxed_by_dft": {"cubic_cell_side_angstrom": 14.914, "positions_angstrom": {"Ge": [[2.305, 11.377, 2.834], [10.164, 3.035, 5.945], [6.924, 0.854, 6.299], [10.599, 10.528, 6.826], [13.347, 5.899, 5.601], [0.453, 10.072, 1.682], [10.501, 6.894, 5.668], [14.665, 13.754, 0.507], [3.677, 13.188, 1.549], [5.126, 3.877, 14.706], [13.833, 10.844, 8.903], [8.653, 2.369, 12.575], [3.873, 9.407, 1.113], [6.607, 9.619, 13.154]], "Sb": [[7.794, 14.474, 9.943], [7.099, 4.87, 7.385], [3.673, 1.365, 9.567], [3.288, 13.861, 5.748], [13.176, 4.823, 12.548], [13.984, 1.856, 4.432], [1.128, 6.298, 2.711], [2.351, 9.605, 4.985], [10.378, 2.34, 1.65], [11.941, 7.11, 9.443], [6.775, 9.861, 8.981], [14.604, 14.667, 8.691], [4.057, 4.081, 3.54], [12.125, 11.433, 12.039], [1.701, 0.971, 13.71], [7.061, 11.873, 4.495], [11.068, 10.497, 2.883], [11.919, 7.042, 1.456], [10.611, 14.1, 4.899], [4.322, 6.468, 11.511], [7.917, 7.704, 1.709], [3.199, 1.431, 2.579], [3.454, 7.008, 7.216], [0.253, 4.344, 9.012], [11.243, 14.706, 13.664], [5.244, 13.005, 12.915], [4.1, 10.961, 9.467], [9.872, 7.469, 12.902]], "Te": [[13.212, 8.815, 7.344], [9.363, 7.097, 8.086], [9.223, 9.122, 4.768], [6.488, 4.708, 12.651], [1.503, 8.297, 0.07], [5.573, 14.334, 3.997], [12.315, 2.3, 14.397], [9.277, 12.773, 2.625], [12.529, 4.642, 7.908], [4.433, 1.251, 14.88], [4.123, 4.911, 9.163], [6.44, 4.199, 2.02], [6.337, 1.121, 11.743], [5.186, 14.195, 8.377], [4.052, 10.402, 12.362], [8.705, 1.452, 4.222], [9.271, 9.678, 0.306], [2.876, 5.129, 14.688], [12.439, 11.752, 5.155], [0.931, 4.778, 5.268], [12.527, 0.786, 6.914], [2.405, 14.41, 11.266], [4.089, 7.989, 3.479], [10.6, 5.049, 11.328], [1.978, 12.49, 14.461], [10.292, 9.445, 10.86], [6.007, 8.149, 6.77], [14.578, 10.233, 11.335], [12.572, 7.786, 13.705], [13.294, 11.335, 0.722], [1.61, 1.463, 7.477], [8.601, 5.089, 4.878], [14.796, 6.526, 10.839], [1.593, 3.636, 12.624], [6.847, 7.794, 10.946], [5.966, 12.034, 0.588], [5.036, 3.011, 6.004], [14.107, 2.465, 10.839], [9.6, 5.5, 0.684], [5.614, 7.646, 14.81], [12.121, 3.961, 4.027], [0.701, 12.209, 7.583], [8.414, 12.671, 6.821], [8.387, 1.054, 0.071], [13.863, 14.032, 12.747], [14.429, 8.494, 3.648], [11.862, 12.561, 9.396], [2.562, 8.553, 9.426], [1.054, 13.467, 3.915], [8.353, 2.506, 8.317], [13.966, 5.093, 1.133], [4.424, 11.241, 6.21], [12.273, 0.176, 2.703], [0.729, 2.364, 1.721], [7.651, 12.088, 11.584], [10.44, 0.673, 11.12]]}}, "run_times": ["melt and quench on a learned NEP in LAMMPS, and an anneal on PET-MAD-S 1.6, 6 runs (98 to 102 atoms): 1,536 to 1,725 s each on 4 vCPUs (AMD EPYC).", "r²SCAN+rVV10 relaxation in VASP, 6 runs (98 to 102 atoms): 1,026 to 2,448 s each on 16 vCPUs (AMD EPYC).", "a step, with no result, 4 runs: 119 to 12,245 s each on 16 vCPUs (AMD EPYC, Intel Xeon).", "r²SCAN+rVV10 elastic constants in VASP, 6 runs (98 to 102 atoms): 863 to 2,704 s each on 16 vCPUs (AMD EPYC, Intel Xeon).", "HSE06 levels in VASP, 4 runs (98 to 102 atoms): 178 to 293 s each on 16 vCPUs (AMD EPYC).", "r²SCAN optical spectrum in VASP, 4 runs (98 to 102 atoms): 657 to 872 s each on 16 vCPUs (AMD EPYC)."]}